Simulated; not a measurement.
{"formula": "Sr3CaPtO6", "space_group": "R-3c", "property": "band gap", "method": {"name": "HSE06, without phonons or spin–orbit coupling, but for the values that name the coupling", "program": "dft", "known_error": "We have no test on such crystals, and in our tests on nine compounds of Pd, Pt or Ir without moments, none an oxide, fluoride or chloride, HSE06 missed the measured gap by 0.3 eV on average, either way."}, "notes": ["If this gap lies between the filled and the empty d levels of Pt, excitations within that shell can absorb light far below it.", "HSE06's band edges were sought on its k-mesh, at points where the ground state's bands lie at or near their edges, and where its own levels pointed to a narrower gap. So a place that symmetry doesn't fix is usually taken from those bands, and is only rough.", "The change that spin–orbit coupling makes to the gap is from HSE06 made self-consistent with it.", "Coordinates of k are in the reciprocal axes of the conventional cell."], "structure": {"cell": {"a": 9.733, "c": 11.504}, "sites": [["Sr", "18e", 0.3652, 0, 0.25], ["Ca", "6a", 0, 0, 0.25], ["Pt", "6b", 0, 0, 0], ["O", "36f", 0.0242, 0.1802, 0.3938]], "relaxed_in": "r²SCAN", "starting_structure": "a guess, made by putting other elements into another crystal's structure, and relaxing or resizing it with learned potentials"}, "values": {"band_gap_eV": 4.14, "gap_type": "indirect, but nearly direct", "valence_top_at": "Γ", "conduction_bottom_at": "near k = (0.33, 0, 0.58)", "least_direct_gap_eV": 4.16, "least_direct_gap_at": "Γ", "band_gap_with_spin_orbit_eV": 4.14, "gap_type_with_spin_orbit": "direct, or nearly so", "least_direct_gap_with_spin_orbit_eV": 4.14}, "ground_state": {"method": "r²SCAN", "program": "dft", "energy_above_hull_meV_per_atom": 0, "band_gap_eV": 2.83, "band_gap_with_spin_orbit_eV": 2.81, "magnetic_order": "none"}, "run_times": {"this_property": ["HSE06 single point with band energies, 2 runs (22 atoms): 28 s (3×3×3 k-mesh, bands at 1 k-point) and 39 s (32 k-points, bands at 3 k-points) on 16 vCPUs (AMD EPYC).", "HSE06+SOC single point with band energies (22 atoms, 3×3×3 k-mesh, bands at 1 k-point): 2.4 min on 32 vCPUs (AMD EPYC).", "Together these used 95 vCPU-minutes."]}}